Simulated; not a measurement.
{"formula": "Li3USn2Te6", "space_group": "C2/m", "property": "Mössbauer parameters", "of": {"nucleus": "119Sn"}, "method": {"name": "r²SCAN+rVV10", "program": "dft", "known_error": "In our tests its isomer shifts missed 27 measured ones by 0.12 mm/s on average, and its splittings were typically a quarter off, and too large for tin(II)."}, "notes": ["The parameters are for atoms at rest. Velocities are for the γ ray of 23.87 keV. The splitting has the sign of eQVzz, for the excited level's tabulated quadrupole moment Q of −132 mb (Stone, IAEA, INDC(NDS)-0833, 2021).", "The hyperfine field rests on the calculated magnetic order, leaves out its orbital and dipolar parts, and isn't given as a value. At Sb in Pd₂MnSb it was 15% too large (Phys. Rev. C 13, OSTI 7362589).", "The isomer shift is against CaSnO₃ or SnO₂, from the density at the nucleus by a straight line that is fitted to the measured shifts of 27 sites. How well it ranks similar crystals hasn't been tested.", "Spin–orbit coupling is left out, which can move the gradients at and beside U, Sn and Te. In our tests it moved some heavy elements' by next to nothing, and Bi's in Bi₂Se₃ by over half.", "The gradients are those of the magnetic state, whose order, uneven filling of the orbitals or slight distortion can give a site a gradient or an asymmetry that the structure's symmetry forbids.", "The remaining notes are on the crystal's structure and ground state.", "A partly filled 5f shell has several states in r²SCAN, and a calculation can end in one that is up to 0.1 eV per atom above the lowest, with another gap and another ranking of the magnetic orders.", "The ground state's moments on uranium are the spins alone, without the orbital moments that spin–orbit coupling brings. The real moments on uranium, and their order, may be quite different, or they may vanish.", "The ground state's band edges weren't searched for again with spin–orbit coupling, so its gap with that may be too wide. The ground state's two gaps alone don't show whether spin–orbit coupling has inverted the bands.", "r²SCAN+rVV10 can choose the wrong magnetic order, or give one to a crystal that really has none."], "caution": "The crystal's structure or ground state is in some doubt; see the notes after the results.", "structure": {"cell": {"a": 7.632, "b": 13.254, "c": 7.307, "beta": 110.32}, "sites": [["Li", "2a", 0, 0, 0], ["Li", "4g", 0, 0.3305, 0], ["U", "2d", 0, 0.5, 0.5], ["Sn", "4h", 0, 0.1667, 0.5], ["Te", "4i", 0.2623, 0, 0.7529], ["Te", "8j", 0.2456, 0.3392, 0.7568]], "relaxed_in": "r²SCAN+rVV10", "starting_structure": "a calculated one from the Alexandria database"}, "values": {"sites": {"Sn": {"isomer_shift_mm_per_s": 3.57, "quadrupole_splitting_mm_per_s": 0.08, "Vzz_1e21_V_per_m2": -0.87, "asymmetry": 0.58, "Vzz_axis": "at 48° to its shortest bond (to Te)", "contact_hyperfine_field_T": null}}}, "ground_state": {"method": "r²SCAN+rVV10", "program": "dft", "energy_above_hull_meV_per_atom": 45, "magnetic_order": "antiferromagnetic"}, "notes_on_the_results": {"notes": ["At Sn the calculation gives a contact hyperfine field of size 7.2 T.", "By Löwdin's projections, Sn's valence shell holds 1.88 s and 1.89 p electrons, of which the p orbital along the axis of Vzz holds 0.64 electrons, and the two across it 0.62 each on average. These counts move charge from anions to cations, so they compare only between sites with like neighbours, and to about 0.03 electron. In our tests an imbalance of under 0.2 electron followed the gradient poorly. In a few test crystals an s electron was worth about +3.6 mm/s of shift, and a p electron −0.4.", "The remaining notes are on the crystal's structure and ground state.", "In r²SCAN+rVV10, a gap as narrow as this crystal's is often half the real one, or less."]}, "run_times": {"this_property": ["r²SCAN+rVV10 single point with electric field gradients (24 atoms, 140 k-points, spin-polarised): 4.4 min on 16 vCPUs (Intel Xeon).", "r²SCAN+rVV10 single point (24 atoms, 140 k-points, spin-polarised): 2.5 min on 16 vCPUs (AMD EPYC).", "Together these used 1.8 vCPU-hours."]}}